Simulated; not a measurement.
{"formula": "LaAg2Sn2", "space_group": "P2_1/m", "property": "optical response and colour of a metal", "method": {"name": "r²SCAN", "program": "dft", "known_error": "In our tests on 21 metals, its reflectance near 633 nm missed the measured one by 4 percentage points in the median, but by 19 to 28 in copper, TiN and AuAl₂, and in an earlier test by 38 in VN."}, "notes": ["The spectrum is that of independent particles, without local fields or spin–orbit coupling. The free electrons' damping isn't calculated, but taken as 0.1 eV. The transitions between bands are smeared by 0.1 eV, and their lifetimes, which would smooth peaks and dips, are left out.", "A reflectance is a flat surface's at normal incidence, and the colour is that of its mirror reflection in daylight. They and ε are means over polarisations. The film is free-standing and has that mean ε, and the sunlight is AM1.5G. The sphere is far smaller than the wavelength, and a value for a range is a mean over photon energy.", "r²SCAN puts the filled d bands of Ag too high, so any transitions from them begin too low, in a true metal by some tenths of an eV. r²SCAN misplaces the f levels of La, so the transitions from or to them are unreliable.", "The lowest plasmon is taken as the first energy at which ε₁ rises through zero with an ε₂ under 2, or under 5 if that zero is sharp. The strongest peak of energy loss can lie far higher. Over 8 eV ε₁ often grazes zero, so the plasmon can be many eV wide, and another zero could have counted. Its energy hasn't been tested against measurement."], "caution": "The crystal's structure or ground state is in some doubt; see the notes after the results.", "structure": {"cell": {"a": 4.617, "b": 4.587, "c": 11.653, "beta": 91.05}, "sites": [["La", "2e", 0.2389, 0.25, 0.2592], ["Ag", "2e", 0.2799, 0.25, 0.8609], ["Ag", "2e", 0.743, 0.25, 0.5006], ["Sn", "2e", 0.2495, 0.25, 0.6333], ["Sn", "2e", 0.7722, 0.25, -0.0004]], "relaxed_in": "r²SCAN", "starting_structure": "a calculated one from the Open Quantum Materials Database"}, "values": {"unscreened_plasma_energy_of_free_electrons_eV": 3.52, "least_unscreened_plasma_energy_over_polarisations_eV": 3.0, "polarisation_of_plasmon_and_onset": "in the direction in which the crystal conducts best", "lowest_plasmon_eV": 12.1, "interband_onset_eV": null, "reflectance_percent": {"450 nm": 52, "550 nm": 53, "633 nm": 54, "650 nm": 54}, "permittivity_at_633_nm": {"ε1": -0.48, "ε2": 20}, "interband_ε2": {"0.5 eV": 68, "0.75 eV": 32, "1 eV": 25, "1.25 eV": 24, "1.5 eV": 23, "2 eV": 19, "3 eV": 13, "5 eV": 6.2}, "plasmonic_quality_−ε1/ε2_at_633_nm": 0.02, "colour_CIELAB": {"L*": 78, "a*": 0, "b*": 1, "C*": 1}, "sunlight_absorbed_by_an_opaque_piece_percent": 43, "daylight_through_a_10_nm_film_percent": 24, "width_of_hyperbolic_range_eV": 0.0, "absorption_of_a_small_sphere_in_water_um2_per_um3": {"400 to 700 nm": 16, "700 to 1350 nm": 5.8}, "mean_interband_ε2_from_800_to_2500_nm": 30}, "ground_state": {"method": "r²SCAN", "program": "dft", "energy_above_hull_meV_per_atom": 25, "magnetic_order": "none"}, "notes_on_the_results": {"notes": ["The free electrons' plasma energy is 3.52 eV (3.9 along b, 3.7 at 4° from a and 3.0 nearly perpendicular to the ab plane). The plasmon is given for light polarised in the direction in which the crystal conducts best. With the transitions between bands, the lowest plasmon lies at 12.10 eV, where that polarisation's ε₁ rises through zero and ε₂, with the free electrons' part, is 0.75.", "For light polarised in the direction in which the crystal conducts best, the ε₂ of the transitions between bands is already over 1 at 0.3 eV, the lowest energy that is looked at, so no onset is given. A clear window, in which it stays under 1 just above the plasmon, is looked for only where the plasmon lies under 5 eV.", "At 633 nm, by axis, ε is −1.4 + 20i along b, −1.3 + 20i nearly perpendicular to the bc plane and 1.3 + 19i at 4° from c. Depending on the polarisation, the reflectance runs from 52 to 55%, a contrast of 3 points.", "The absorption of a small sphere of it in water has no strong, clear peak between 0.5 and 5 eV, but rises to 85 μm² per μm³ by 5 eV. The sphere's plasmon needs ε₁ near −3.5 and a small ε₂.", "From 0.95 eV to 2.35 eV, ε₁ is negative for one polarisation and positive for another, and that is the widest of several such stretches. But to count as hyperbolic it has to be larger in size than ε₂ in both, and no such range is 0.05 eV wide. Within that stretch it comes nearest at 1.04 eV, where ε is −9.1 + 29i along b and 5.4 + 17i nearly perpendicular to the ab plane.", "The remaining notes are on the crystal's structure and ground state.", "Another structure of this formula, one built by analogy with a form of LaAg₂Ge₂, in space group I4/mmm, lies 25 meV per atom below the crystal."]}, "run_times": {"this_property": ["r²SCAN single point with independent-particle optics (10 atoms, 240 k-points, 120-point k-mesh for the optics, 171 bands, k·p interpolation between the k-points): 1.7 min on 16 vCPUs (Intel Xeon)."]}}